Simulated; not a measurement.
{"formula": "SrIr", "space_group": "R-3m", "property": "Bader charges", "method": {"name": "r²SCAN+rVV10, with Bader's analysis of the density", "program": "our DFT code", "known_error": "In our tests on over 100 crystals, our DFT code's and VASP's mean charges of an element differed by 0.01 e in the median, and by about 0.3 e at most, in perchlorates, where our DFT code's match a calculation with all the electrons."}, "notes": ["A Bader charge is not an oxidation state: in a salt it's usually smaller, and in an alloy it also counts how the atoms share the space.", "Our own script averages the atoms' charges, and gives any maximum of the density on a bond between two like atoms of a non-metal or metalloid to those atoms.", "Electrons between the atoms, as in an electride, count as an atom's unless the density has a maximum there.", "The values leave out spin–orbit coupling.", "The remaining notes are on the crystal's structure and ground state.", "The magnetic orders were compared without spin–orbit coupling, which is strong on Ir, and can change which is lowest.", "r²SCAN+rVV10 can give a metal moments that are too large, or that the real one lacks, and can choose the wrong order."], "caution": "The crystal's structure or ground state is in some doubt; see the notes after the results.", "structure": {"cell": {"a": 4.306, "c": 24.561}, "sites": [["Sr", "6c", 0, 0, 0.0827], ["Ir", "6c", 0, 0, 0.3332]], "relaxed_in": "r²SCAN+rVV10", "starting_structure": "a calculated one from the Alexandria database"}, "values": {"mean_charges_e": {"Sr": 1.02, "Ir": -1.02}, "mean_basin_volumes_Å3": {"Sr": 36.3, "Ir": 29.4}}, "ground_state": {"method": "r²SCAN+rVV10", "program": "our DFT code", "energy_above_hull_meV_per_atom": 42, "magnetic_order": "antiferromagnetic"}, "notes_on_the_results": {"notes": ["The remaining notes are on the crystal's structure and ground state.", "The crystal lies 42 meV per atom above another structure of this formula, one built by analogy with a form of CaIr, in space group P6_3/mmc."]}, "run_times": {"this_property": ["Our DFT code, r²SCAN+rVV10 single point with Bader charges (8 atoms, 1,024 k-points, spin-polarised): 46 s on 16 vCPUs (Intel Xeon)."]}}